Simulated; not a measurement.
{"material": "amorphous Ge₁₉Si₁₅Se₆₆", "family": "chalcogenide glasses", "design": {"Ge": 19, "As": 0, "Sb": 0, "Si": 15, "Ga": 0, "chalcogens": {"Se": 100}}, "nominal_atomic_percent": {"Ge": 19, "Si": 15, "Se": 66.0}, "method": "A learned potential (a NEP fitted to r²SCAN-D3) cooled 16 melts of about 400 atoms from 1400 K at 0.5 K/ps in LAMMPS. The melts were cooled under 0.1 GPa, which was then released. The densities and neighbours are the potential's, at 300 K, over the 16 that stayed amorphous. The mean coordination counts an atom's neighbours, which lie within 1.18 times the sum of the covalent radii. The neighbours are counted in the same way. The rest are means over small cells, which the potential quenched faster. r²SCAN-D3 in the DFT code relaxed the atoms without spin, in a cell whose volume the potential had set, and HSE06 was run on the result. A gap lies between a cell's highest filled and lowest empty levels at Γ. The gap without tail states leaves about four orbitals per hundred atoms out of each band. The formation energy is from the elements' crystals, with no correction. The quench is many orders of magnitude faster than any real melt's, and the glass has no hydrogen or pores, so a deposited film may be denser or lighter. This composition may crystallise or unmix when it is really melted. In tests r²SCAN-D3 lowered the potential's resting cells by 20 to 75 meV/atom, so the potential's structures are approximate.", "check_against_measurements": {"summary": "This method's density was compared with 44 bulk chalcogenide glasses. It was 5% low on average and 12% low at worst, and a change between any two was off by 4.4% (root mean square). Between like glasses of one series it did no better than keeping the volume of an atom constant. The error follows the composition, for a reason that is unchecked. Ge–As–Se glasses with at most 25% Ge and at least 60% Se were 6 to 10% too light and GeS₂ 12%, while selenides with 33 to 40% Ge were within 2%, glasses with Ga within about 3%, and tellurides 0 to 5% too light. The number density is the same quantity over the known mean mass, so it has the same errors. No deposited film was compared, and nor was any gap, formation energy or coordination number.", "properties": {"density": {"bar": "met", "least_change_taken_as_resolved": "13%"}, "number density": {"bar": "met", "least_change_taken_as_resolved": "13%"}}}, "density_g_per_cm3": {"mean": 3.548, "standard_error": 0.017}, "atoms_per_nm3": {"mean": 30.468, "standard_error": 0.142}, "mean_coordination": {"mean": 2.665, "standard_error": 0.003}, "formation_energy_ev_per_atom": {"mean": -0.277, "standard_error": 0.006}, "r2scan_gap_ev": {"mean": 0.744, "standard_error": 0.149}, "r2scan_gap_without_tail_states_ev": {"mean": 1.75, "standard_error": 0.078}, "hse06_gap_ev": {"mean": 1.144, "standard_error": 0.219}, "hse06_gap_without_tail_states_ev": {"mean": 2.316, "standard_error": 0.083}, "each_glass_density_g_per_cm3": [3.631, 3.482, 3.552, 3.556, 3.463, 3.424, 3.542, 3.487, 3.508, 3.541, 3.629, 3.626, 3.63, 3.526, 3.549, 3.627], "neighbours": {"Ge": {"Ge": {"number": 0.043, "distance_angstrom": 2.545}, "Si": {"number": 0.002, "distance_angstrom": 2.554}, "Se": {"number": 3.762, "distance_angstrom": 2.407}}, "Si": {"Ge": {"number": 0.002, "distance_angstrom": 2.554}, "Si": {"number": 0.002, "distance_angstrom": 2.357}, "Se": {"number": 3.997, "distance_angstrom": 2.292}}, "Se": {"Ge": {"number": 1.083, "distance_angstrom": 2.407}, "Si": {"number": 0.908, "distance_angstrom": 2.292}, "Se": {"number": 0.042, "distance_angstrom": 2.368}}}, "small_cells": {"asked": 6, "relaxed": 6, "with_hse06": 6, "whose_relaxation_ended_early": 0, "with_crystalline_order": 0}, "run_times": ["a learned potential's quench at 0.5 K/ps in LAMMPS, 4 melts to a run, 4 runs (400 atoms): 5,430 to 5,755 s each on 4 vCPUs (AMD EPYC).", "a learned potential's quench of 6 small cells in LAMMPS (80 atoms): 171 s on 4 vCPUs (AMD EPYC).", "r²SCAN-D3 relaxation, 6 runs (79 to 80 atoms): 98 to 399 s each on 16 vCPUs (AMD EPYC, Intel Xeon).", "r²SCAN-D3 single point, 6 runs (79 to 80 atoms): 11 to 28 s each on 16 vCPUs (Intel Xeon).", "HSE06 single point, 5 runs (79 to 80 atoms): 34 to 111 s each on 16 vCPUs (AMD EPYC, Intel Xeon).", "HSE06 single point (80 atoms): 525 s on 16 vCPUs (Intel Xeon)."]}